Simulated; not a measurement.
{"formula": "CdZnO2", "space_group": "P-4m2", "property": "relaxed structure and formation energy", "method": {"name": "r²SCAN", "program": "dft", "known_error": "On oxides and halides in our tests, it missed measured formation enthalpies by 0.07 eV per atom and volumes by 1% on average. Its competing phases and elements may have used one too. Put on one zero, their energies agreed within 0.13 meV per atom in nine of ten, but about one magnetic run in fifty ended in another state."}, "notes": ["A learned potential took the relaxation's first steps, and DFT finished it. No distortion of lower symmetry was looked for, except any that an order of spins or orbitals brings, so the crystal may be unstable against one.", "The hull is built from a list of measured and predicted phases of these elements, in the same method. Most of those were relaxed by a learned potential and then loosely by DFT, which in a few left the potential's cell as it was.", "The formation energy is relative to hcp Cd, hcp Zn and O₂ molecules.", "The gap of an oxide of Zn, Cd, In or tetravalent Sn in r²SCAN is often half the real one."], "caution": "Some of these results are doubtful; see the notes after them.", "structure": {"cell": {"a": 3.363, "c": 4.9}, "sites": [["Cd", "1a", 0, 0, 0], ["Zn", "1c", 0.5, 0.5, 0.5], ["O", "2g", 0, 0.5, 0.2851]], "relaxed_in": "r²SCAN", "before_relaxation": {"source": "a calculated one from the Alexandria database", "space_group": "P-4m2", "cell": {"a": 3.42, "c": 4.98}, "sites": [["Cd", "1a", 0, 0, 0], ["Zn", "1c", 0.5, 0.5, 0.5], ["O", "2g", 0, 0.5, 0.2845]]}}, "values": {"formation_energy_eV_per_atom": -1.373, "energy_above_hull_meV_per_atom": 74, "cohesive_energy_eV_per_atom": 3.43, "band_gap_eV": 0.37, "gap_is_direct": true, "least_direct_gap_eV": 0.37, "density_g_per_cm3": 6.28, "volume_Å3_per_atom": 13.86, "magnetic_order": "none", "dimensions_of_bonding": 3, "is_polar": false, "nearest_neighbours_Å": {"Zn–O": 1.98, "Cd–O": 2.19}, "neighbours": {"Cd": "4 O at 2.19 Å [CdO₄ tetrahedron, angles 101 to 114°]", "Zn": "4 O at 1.98 Å [ZnO₄ tetrahedron, angles 106 to 116°]", "O": "2 Zn at 1.98 Å (116° apart) and 2 Cd at 2.19 Å"}, "shortest_distances_of_other_pairs_Å": {"Cd–Cd": 3.36, "Zn–Zn": 3.36, "Cd–Zn": 3.41}, "lowest_mixture_of_other_formulas": [{"formula": "CdO", "space_group": "Fm-3m", "share_of_atoms": 0.5, "formation_energy_eV_per_atom": -1.257, "structure_is_from": "the Materials Project"}, {"formula": "ZnO", "space_group": "P6_3mc", "share_of_atoms": 0.5, "formation_energy_eV_per_atom": -1.636, "structure_is_from": "the Materials Project"}], "energy_above_that_mixture_meV_per_atom": 74}, "notes_on_the_results": {"notes": ["With a gap as narrow as this crystal's, r²SCAN can put the wrong valley lowest, as it does in Ge.", "Through its 4 O, Cd shares corners with 4 Cd (Cd–O–Cd 101°) and 8 Zn. Through its 4 O, Zn shares corners with 8 Cd and 4 Zn (Zn–O–Zn 116°).", "Another structure of this formula, one from Alexandria in space group Pna2_1, lies 33 meV per atom below the crystal. That structure has a formation energy of −1.405 eV per atom and 13.8 Å³ per atom, and is listed with 16 atoms in its primitive cell. On its own mesh of k-points, that structure's gap is 0.5 eV in r²SCAN (a full calculation, which looks between those k-points, may find it up to 1 eV narrower, or closed).", "No moments survive from a start with parallel spins.", "The band gap is direct, at Γ."]}, "run_times": {"relaxation_and_ground_state": ["The learned potential PET-MAD, first guess at the structure, which DFT may not use (4 atoms): 13 s on 4 vCPUs (Intel Xeon).", "r²SCAN single point, 5 runs (4 atoms): from 5 s (192 k-points, light settings) to 9 s (768 k-points) on 4 vCPUs, summing to 34 s.", "r²SCAN relaxation (4 atoms, 288 k-points, 5 steps): 4 s on 4 vCPUs (AMD EPYC).", "r²SCAN single point with band energies, 2 runs (4 atoms, 392 k-points): 8 s (bands at 207 k-points) and 8 s (bands at 3 k-points) on 4 vCPUs.", "Together these used 4.5 vCPU-minutes."]}}